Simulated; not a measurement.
{"formula": "BaPtSn", "space_group": "C2/m", "property": "optical response and colour of a metal", "method": {"name": "r²SCAN", "program": "dft", "known_error": "In our tests on 21 metals, its reflectance near 633 nm missed the measured one by 4 percentage points in the median, but by 19 to 28 in copper, TiN and AuAl₂, and in an earlier test by 38 in VN."}, "notes": ["The spectrum is that of independent particles, without local fields or spin–orbit coupling. The free electrons' damping isn't calculated, but taken as 0.1 eV. The transitions between bands are smeared by 0.1 eV, and their lifetimes, which would smooth peaks and dips, are left out.", "A reflectance is a flat surface's at normal incidence, and the colour is that of its mirror reflection in daylight. They and ε are means over polarisations. The film is free-standing and has that mean ε, and the sunlight is AM1.5G. The sphere is far smaller than the wavelength, and a value for a range is a mean over photon energy.", "The lowest plasmon is taken as the first energy at which ε₁ rises through zero with an ε₂ under 2, or under 5 if that zero is sharp. The strongest peak of energy loss can lie far higher. Over 8 eV ε₁ often grazes zero, so the plasmon can be many eV wide, and another zero could have counted. Its energy hasn't been tested against measurement."], "values": {"unscreened_plasma_energy_of_free_electrons_eV": 3.23, "least_unscreened_plasma_energy_over_polarisations_eV": 1.96, "polarisation_of_plasmon_and_onset": "in the direction in which the crystal conducts best", "lowest_plasmon_eV": 11.0, "interband_onset_eV": null, "reflectance_percent": {"450 nm": 37, "550 nm": 43, "633 nm": 47, "650 nm": 47}, "permittivity_at_633_nm": {"ε1": 0.29, "ε2": 11}, "interband_ε2": {"0.5 eV": 38, "0.75 eV": 26, "1 eV": 27, "1.25 eV": 19, "1.5 eV": 16, "2 eV": 11, "3 eV": 7.0, "5 eV": 6.2}, "colour_CIELAB": {"L*": 72, "a*": 1, "b*": 8, "C*": 8}, "sunlight_absorbed_by_an_opaque_piece_percent": 50, "daylight_through_a_10_nm_film_percent": 40, "width_of_hyperbolic_range_eV": 0.0, "absorption_of_a_small_sphere_in_water_um2_per_um3": {"400 to 700 nm": 24, "700 to 1350 nm": 7.2}, "mean_interband_ε2_from_800_to_2500_nm": 24}, "structure": {"cell": {"a": 12.523, "b": 4.692, "c": 6.08, "beta": 99.7}, "sites": [["Ba", "4i", 0.1182, 0, 0.3278], ["Pt", "4i", 0.2044, 0, 0.8747], ["Sn", "4i", 0.3978, 0, 0.1662]], "relaxed_in": "r²SCAN", "starting_structure": "a calculated one from the Alexandria database"}, "ground_state": {"method": "r²SCAN", "program": "dft", "energy_above_hull_meV_per_atom": 62, "magnetic_order": "none"}, "notes_on_the_results": {"notes": ["The free electrons' plasma energy is 3.23 eV (4.0 along b, 3.4 perpendicular to the bc plane and 2.0 along c). The plasmon is given for light polarised in the direction in which the crystal conducts best. That polarisation's ε₁ first rises through zero at 0.81 eV, but with an ε₂ of 35 that is too damped to count as a plasmon. The lowest zero that is sharp, or has little loss, is the plasmon at 11.00 eV.", "Up to 8 eV, the mean ε₂ of the transitions between bands has a local peak of 9.6 at 4.3 eV. For light polarised in the direction in which the crystal conducts best, the ε₂ of the transitions between bands is already over 1 at 0.3 eV, the lowest energy that is looked at, so no onset is given. A clear window, in which it stays under 1 just above the plasmon, is looked for only where the plasmon lies under 5 eV.", "At 633 nm, by axis, ε is −5.6 + 11i along b, −0.15 + 8.2i nearly perpendicular to the bc plane and 6.6 + 15i at 8° from c. Depending on the polarisation, the reflectance runs from 39 to 57%, a contrast of 18 points.", "The absorption of a small sphere of it in water has no strong, clear peak between 0.5 and 5 eV, but rises to 73 μm² per μm³ by 5 eV. The sphere's plasmon needs ε₁ near −3.5 and a small ε₂.", "From 0.33 eV to 2.87 eV, ε₁ is negative for one polarisation and positive for another, and that is the widest of several such stretches. But to count as hyperbolic it has to be larger in size than ε₂ in both, and no such range is 0.05 eV wide. Within that stretch it comes nearest at 1.78 eV, where ε is −7.4 + 12i along b and 7.5 + 13i at 13° from c.", "The remaining notes are on the crystal's structure and ground state.", "The crystal lies 62 meV per atom above another structure of this formula, one built by analogy with a form of BaPtGe, in space group P2_13."]}, "run_times": {"this_property": ["r²SCAN single point with independent-particle optics (6 atoms, 360 k-points, 180-point k-mesh for the optics, 112 bands, k·p interpolation between the k-points): 86 s on 4 vCPUs (AMD EPYC)."]}}